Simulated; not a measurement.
{"material": "amorphous SiO₂/largely crystalline HfO₂ with an oxide layer of 75% Te and 25% Dy", "family": "dipole layers between amorphous silica and largely crystalline hafnia", "design": {"dopant": "Te", "codopant": "Dy", "share": 25}, "added_cations_1e14_per_cm2": {"Dy": 1.81, "Te": 5.44}, "method": "Learned potentials made this structure. NEP89 quenched the two films, and PET-MAD relaxed them, and then, with every mass set to 25 u, melted the middle of the stack at 5000 K, held it at 3200 K for 4.5 ps, cooled it to 1400 K in 9 ps and then to 100 K, and relaxed it. r²SCAN in our DFT code at 500 eV (PAW, Γ point, dipole correction) then relaxed it for up to 12 steps, towards 0.12 eV/Å. Atoms tagged 0 stayed where the potentials put them, and those tagged 2 moved as one body. The undoped stacks' and crystalline oxides' values were calculated beforehand in our DFT code, with the same PAW files. A threshold shift is the vacuum step of a blank, which is the same stack with a layer of HfO₂, less this stack's. The learned potential is poor for open 4f shells, so it melted Y in place of Dy, and only the DFT relaxation tells the two apart. There Dy is trivalent, with its 4f electrons held in the core, so their levels are left out of the gap.", "check_against_measurements": "This method missed its check: for six elements, differences between mean shifts were 0.32 V off, where 0.25 was allowed and predicting no change gives 0.44. That supports a large change's direction, and not its size. The other quantities are unchecked. Measured with Dy alone, in other stacks: about −0.25 V from a 1 nm cap, of which an unknown share reached the interface (Van Elshocht et al., Journal of Vacuum Science and Technology B 27, 209, 2009). No measured shift was compared for Te.", "limits": "There is no silicon channel, gate metal or fixed charge, and the layer was put at the interface by hand. The potentials have no explicit long-range electrostatics. PET-MAD's energies favour large dipoles more than r²SCAN's do, so it probably exaggerates differences between layers. The slab's free faces can set its gap. The melt's height is fixed by an assumed volume for each oxide, which the added thickness mostly repeats.", "note": "This is one small glass. Its step scatters from glass to glass by 0.6 to 1.2 V, depending on the layer, so only the mean of many is a prediction. A state's shares are as our DFT code divides it among the atoms, and another division would give other shares.", "caution": "Some of these results are doubtful; see the notes after them.", "zero_of_the_shifts": "The blank only adds HfO₂ to HfO₂, which should shift nothing, yet its vacuum step lies 0.26 ± 0.05 V from that of the stack with no layer, for an unknown cause. So the zero of these shifts is unsure by about that much, and those from the blank were mostly more negative than the measured ones.", "threshold_shift_of_all_cells_V": {"mean": -0.775, "standard_error": 0.076, "cells": 127, "mean_from_the_stack_with_no_layer": -0.503}, "r2SCAN": {"vacuum_step_hafnia_less_silica_eV": 0.118, "slab_gap_eV": 2.677, "highest_filled_state_shares": {"O": 0.95, "Si": 0.0, "Hf": 0.04, "Te": 0.0, "Dy": 0.0}, "lowest_empty_state_shares": {"O": 0.44, "Si": 0.02, "Hf": 0.03, "Te": 0.51, "Dy": 0.0}, "threshold_shift_V": -1.58, "largest_force_left_eV_per_angstrom": 0.112, "dopants": {"Dy": {"effective_coordination_number": 5.93, "oxygen_bond_angstrom": 2.292, "share_of_its_oxygens_on_Si": 0.23, "share_of_its_oxygens_on_Hf": 0.46}, "Te": {"effective_coordination_number": 3.23, "oxygen_bond_angstrom": 1.915, "share_of_its_oxygens_on_Si": 0.17, "share_of_its_oxygens_on_Hf": 0.44}}, "Si_O_Si_bridges": 43, "oxygens_on_one_Si": 10, "O_O_bonds": 0}, "structure_from_the_learned_potentials": {"cell_angstrom": [10.5, 10.5, 30.0], "elements": "O Si O O O O O O O O O O O Si Si Si O O Si Si O O O O Si Si O Si Si O Si O Si O O O O Si O Si Si O O O Si O O O O O Si O O O O O O O Si O Si O Si O O Si Si Si Si O O O Hf O O Hf Hf O O O O O O O O O O O O Hf O O O Hf O Hf O O O O O O Hf O Hf O O Hf Hf Hf O O Hf O O O Hf Hf O O O O Hf O Hf Hf O Hf O Hf O Hf O O Hf Hf O O O Hf O O O Hf O O O Te Te Dy Te O O O O O O O Te Te O Te O O O Dy O", "tags": "01100111000100001100110111110001100100111000001010010110000111100011001111121122222111212221111211212221112211212222112211212122112221122211121211111111111111111111111", "positions_angstrom": [[9.02, 7.674, 6.146], [8.623, 7.712, 12.148], [3.552, 5.357, 11.72], [6.569, 7.898, 8.756], [5.704, 0.952, 7.797], [3.768, 7.696, 10.462], [7.651, 8.976, 12.66], [2.498, 1.586, 10.096], [7.184, 9.766, 6.208], [5.627, 4.313, 5.58], [6.888, 3.154, 7.464], [3.27, 4.755, 14.318], [9.786, 10.264, 6.105], [10.114, 6.482, 6.484], [3.222, 9.884, 6.426], [6.782, 3.162, 5.836], [10.103, 7.931, 12.777], [1.306, 5.871, 13.023], [4.653, 4.762, 6.845], [9.652, 3.538, 6.12], [5.734, 6.009, 10.462], [1.212, 7.216, 10.822], [3.261, 10.345, 7.978], [5.802, 2.465, 9.854], [4.554, 6.618, 11.407], [2.294, 7.887, 9.815], [1.912, 9.476, 9.847], [1.092, 7.384, 12.42], [9.175, 4.836, 8.742], [6.327, 1.685, 5.346], [5.993, 0.391, 6.273], [7.389, 10.066, 10.268], [2.724, 9.905, 13.52], [0.166, 2.249, 5.979], [3.303, 5.57, 6.421], [9.05, 0.673, 12.135], [5.41, 5.811, 7.811], [2.508, 6.942, 6.838], [2.306, 0.64, 12.51], [5.829, 2.31, 11.455], [7.809, 8.739, 9.432], [2.224, 7.022, 8.43], [3.272, 8.268, 6.345], [9.987, 6.098, 8.076], [8.67, 9.215, 6.636], [1.891, 0.118, 5.804], [8.619, 7.839, 10.521], [4.352, 3.371, 7.682], [9.062, 1.038, 15.056], [10.084, 5.055, 5.673], [0.534, 0.724, 6.508], [9.584, 4.326, 10.228], [1.067, 7.062, 6.126], [2.159, 8.474, 12.979], [6.728, 3.525, 11.976], [8.748, 9.251, 8.258], [8.274, 3.358, 5.264], [9.363, 3.619, 7.703], [5.638, 2.512, 8.27], [4.31, 2.299, 11.967], [7.633, 10.405, 11.824], [5.137, 7.229, 12.73], [2.558, 4.808, 12.863], [4.597, 10.316, 5.706], [0.81, 0.624, 8.137], [6.348, 6.304, 9.011], [2.757, 1.966, 11.685], [4.052, 5.125, 15.729], [2.168, 0.381, 9.027], [7.698, 5.417, 9.006], [6.44, 0.943, 12.143], [1.857, 10.261, 14.889], [8.838, 9.772, 20.439], [1.336, 1.403, 17.161], [7.119, 8.914, 21.102], [1.855, 0.788, 24.303], [1.843, 7.727, 20.469], [0.552, 6.123, 20.635], [3.604, 7.186, 24.735], [3.604, 9.993, 24.676], [7.103, 9.995, 24.683], [7.106, 1.937, 24.734], [3.605, 4.744, 24.681], [5.194, 7.0, 19.082], [7.055, 3.075, 21.149], [7.029, 6.233, 21.093], [8.845, 4.79, 22.727], [0.048, 8.765, 21.061], [8.854, 7.512, 22.919], [8.854, 0.79, 24.306], [5.353, 10.038, 22.722], [9.359, 3.27, 13.223], [5.628, 4.308, 19.279], [6.29, 0.468, 17.977], [5.01, 9.565, 18.467], [1.855, 6.038, 24.308], [3.705, 8.648, 16.135], [8.855, 4.733, 19.53], [8.844, 10.039, 22.721], [2.276, 8.001, 18.578], [7.102, 4.746, 24.689], [5.354, 4.79, 22.726], [5.356, 0.789, 24.307], [7.767, 7.176, 14.97], [5.209, 5.703, 20.587], [8.124, 10.077, 18.281], [3.604, 1.934, 24.733], [0.105, 3.375, 23.207], [8.803, 2.87, 20.221], [1.802, 4.455, 20.596], [1.852, 4.786, 22.725], [9.621, 1.022, 19.844], [3.606, 8.624, 23.204], [1.855, 2.26, 22.916], [5.355, 7.511, 22.922], [1.852, 10.035, 22.72], [5.189, 9.671, 20.535], [8.921, 6.243, 20.67], [0.102, 9.994, 24.673], [0.106, 7.186, 24.733], [3.577, 8.567, 21.121], [5.138, 2.072, 18.403], [0.105, 8.623, 23.203], [9.89, 6.658, 16.762], [7.105, 3.38, 23.21], [3.88, 7.273, 17.674], [7.106, 7.188, 24.736], [3.605, 3.375, 23.207], [6.614, 0.676, 20.021], [8.476, 4.364, 11.845], [0.106, 1.935, 24.732], [8.853, 6.04, 24.31], [5.357, 2.262, 22.921], [9.012, 7.857, 19.264], [6.364, 3.598, 17.535], [5.356, 6.039, 24.311], [8.855, 2.263, 22.919], [0.104, 4.744, 24.678], [7.952, 2.459, 18.333], [5.226, 2.332, 20.386], [3.674, 3.566, 21.074], [1.855, 7.509, 22.918], [7.553, 5.005, 16.73], [7.104, 8.629, 23.207], [4.981, 6.456, 15.798], [10.272, 3.413, 16.613], [0.113, 3.39, 21.118], [10.039, 1.523, 13.598], [8.793, 5.697, 15.524], [5.692, 8.083, 14.573], [2.571, 10.121, 16.696], [4.308, 9.905, 13.78], [3.017, 5.559, 16.935], [4.91, 3.832, 16.117], [2.027, 3.312, 12.322], [8.212, 6.185, 12.45], [6.244, 9.987, 15.713], [10.317, 9.453, 17.124], [5.42, 1.038, 14.992], [8.844, 8.323, 17.372], [1.649, 3.697, 18.75], [1.611, 3.314, 16.93], [6.612, 1.843, 16.317], [3.1, 6.058, 20.496], [4.094, 0.781, 20.682], [9.584, 1.188, 17.376], [3.923, 0.989, 16.223]]}, "structure_after_r2SCAN": {"cell_angstrom": [10.5, 10.5, 30.0], "elements": "O Si O O O O O O O O O O O Si Si Si O O Si Si O O O O Si Si O Si Si O Si O Si O O O O Si O Si Si O O O Si O O O O O Si O O O O O O O Si O Si O Si O O Si Si Si Si O O O Hf O O Hf Hf O O O O O O O O O O O O Hf O O O Hf O Hf O O O O O O Hf O Hf O O Hf Hf Hf O O Hf O O O Hf Hf O O O O Hf O Hf Hf O Hf O Hf O Hf O O Hf Hf O O O Hf O O O Hf O O O Te Te Dy Te O O O O O O O Te Te O Te O O O Dy O", "tags": "01100111000100001100110111110001100100111000001010010110000111100011001111121122222111212221111211212221112211212222112211212122112221122211121211111111111111111111111", "positions_angstrom": [[9.02, 7.674, 6.146], [8.484, 7.703, 12.146], [3.432, 5.335, 11.642], [6.569, 7.898, 8.756], [5.704, 0.952, 7.797], [3.698, 7.692, 10.476], [7.52, 8.968, 12.621], [2.485, 1.597, 10.06], [7.184, 9.766, 6.208], [5.627, 4.313, 5.58], [6.888, 3.154, 7.464], [3.024, 4.727, 14.226], [9.786, 10.264, 6.105], [10.114, 6.482, 6.484], [3.222, 9.884, 6.426], [6.782, 3.162, 5.836], [9.964, 7.925, 12.763], [1.131, 5.847, 12.889], [4.653, 4.762, 6.845], [9.652, 3.538, 6.12], [5.674, 6.003, 10.436], [1.08, 7.247, 10.746], [3.261, 10.345, 7.978], [5.742, 2.458, 9.853], [4.471, 6.578, 11.384], [2.239, 7.89, 9.816], [1.898, 9.484, 9.836], [0.931, 7.377, 12.347], [9.175, 4.836, 8.742], [6.327, 1.685, 5.346], [5.993, 0.391, 6.273], [7.358, 10.091, 10.24], [2.504, 9.893, 13.47], [0.166, 2.249, 5.979], [3.303, 5.57, 6.421], [8.941, 0.678, 12.158], [5.41, 5.811, 7.811], [2.508, 6.942, 6.838], [2.156, 0.659, 12.467], [5.736, 2.305, 11.458], [7.789, 8.758, 9.431], [2.224, 7.022, 8.43], [3.272, 8.268, 6.345], [9.987, 6.098, 8.076], [8.67, 9.215, 6.636], [1.891, 0.118, 5.804], [8.554, 7.832, 10.518], [4.352, 3.371, 7.682], [8.654, 1.034, 15.009], [10.084, 5.055, 5.673], [0.534, 0.724, 6.508], [9.56, 4.313, 10.227], [1.067, 7.062, 6.126], [2.001, 8.457, 12.901], [6.665, 3.505, 11.963], [8.748, 9.251, 8.258], [8.274, 3.358, 5.264], [9.363, 3.619, 7.703], [5.638, 2.512, 8.27], [4.212, 2.311, 11.963], [7.54, 10.404, 11.814], [5.028, 7.157, 12.729], [2.39, 4.797, 12.75], [4.597, 10.316, 5.706], [0.81, 0.624, 8.137], [6.348, 6.304, 9.011], [2.662, 1.969, 11.656], [3.687, 5.075, 15.691], [2.168, 0.381, 9.027], [7.698, 5.417, 9.006], [6.319, 0.917, 12.109], [1.581, 10.23, 14.801], [8.248, 9.721, 20.369], [0.885, 1.383, 17.052], [6.524, 8.87, 21.006], [1.256, 0.764, 24.206], [1.248, 7.704, 20.371], [-0.036, 6.091, 20.523], [3.005, 7.163, 24.638], [3.005, 9.97, 24.579], [6.504, 9.972, 24.586], [6.507, 1.913, 24.637], [3.006, 4.72, 24.584], [4.616, 7.069, 19.076], [6.462, 3.053, 21.06], [6.436, 6.208, 21.035], [8.246, 4.767, 22.63], [-0.535, 8.732, 20.966], [8.254, 7.488, 22.822], [8.255, 0.766, 24.209], [4.754, 10.015, 22.625], [9.269, 3.254, 13.212], [5.075, 4.342, 19.184], [5.805, 0.465, 17.939], [4.427, 9.626, 18.354], [1.256, 6.015, 24.211], [3.289, 8.585, 16.072], [8.22, 4.657, 19.474], [8.244, 10.016, 22.624], [1.721, 7.968, 18.473], [6.503, 4.723, 24.592], [4.754, 4.767, 22.629], [4.757, 0.765, 24.21], [7.42, 7.106, 14.878], [4.626, 5.686, 20.526], [7.608, 10.013, 18.235], [3.005, 1.911, 24.636], [-0.494, 3.351, 23.11], [8.239, 2.795, 20.2], [1.221, 4.436, 20.503], [1.253, 4.762, 22.628], [9.083, 0.966, 19.794], [3.007, 8.601, 23.108], [1.256, 2.236, 22.819], [4.756, 7.488, 22.825], [1.253, 10.011, 22.623], [4.596, 9.624, 20.438], [8.324, 6.166, 20.607], [-0.497, 9.97, 24.576], [-0.494, 7.163, 24.636], [2.976, 8.548, 21.022], [4.667, 2.078, 18.33], [-0.494, 8.6, 23.106], [9.428, 6.628, 16.76], [6.506, 3.356, 23.113], [3.332, 7.22, 17.626], [6.507, 7.164, 24.639], [3.006, 3.352, 23.11], [6.07, 0.639, 19.974], [8.414, 4.348, 11.831], [-0.493, 1.912, 24.635], [8.254, 6.017, 24.214], [4.758, 2.238, 22.824], [8.427, 7.784, 19.191], [5.942, 3.597, 17.529], [4.756, 6.016, 24.214], [8.256, 2.24, 22.822], [-0.496, 4.721, 24.582], [7.469, 2.391, 18.295], [4.639, 2.311, 20.316], [3.093, 3.555, 20.97], [1.255, 7.485, 22.821], [7.124, 4.979, 16.651], [6.505, 8.605, 23.11], [4.594, 6.413, 15.814], [9.782, 3.369, 16.516], [-0.463, 3.372, 21.023], [9.817, 1.493, 13.699], [8.409, 5.636, 15.497], [5.372, 8.009, 14.622], [2.274, 10.124, 16.624], [4.081, 9.861, 13.751], [2.565, 5.489, 16.82], [4.523, 3.779, 16.086], [1.885, 3.307, 12.207], [8.102, 6.162, 12.416], [5.912, 9.95, 15.701], [9.778, 9.413, 17.073], [5.148, 0.992, 14.93], [8.326, 8.273, 17.321], [1.121, 3.668, 18.642], [1.115, 3.28, 16.835], [6.228, 1.819, 16.287], [2.507, 6.042, 20.388], [3.524, 0.752, 20.564], [9.118, 1.123, 17.37], [3.604, 0.958, 16.107]]}, "notes_on_the_results": {"known_limit": "Where our DFT code holds a lanthanide's 4f shell in the core, it uses pslibrary's PAW files with an added f projector. That projector was set by agreement with VASP, so a repeat in VASP isn't wholly independent. "}, "run_times": ["melt and quench of 2 cells with the learned potential PET-MAD, 64 runs (167 atoms): 2,079 to 9,464 s each on 4 vCPUs (AMD EPYC, Intel Xeon).", "r²SCAN relaxation in our DFT code, 127 runs (167 atoms): 166 to 764 s each on 16 vCPUs (AMD EPYC, Intel Xeon).", "HSE06 single point in our DFT code, 4 runs (167 atoms): 463 to 773 s each on 16 vCPUs (AMD EPYC)."]}